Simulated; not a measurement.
{"formula": "KMnF3", "space_group": "Pm-3m", "property": "surface energy and band edges", "of": {"face": "(1 1 0)", "termination": "half a plane of F, with KMnF at 1.48 Å beneath it as cut"}, "method": {"name": "r²SCAN+U (U = 1.7 eV on Mn) on a slab, with HSE06 for the band edges that are marked so", "program": "dft", "known_error": "Magnets with a gap are untested, and on ten faces of other crystals ionisation energies were on average 0.8 eV too low in r²SCAN and 0.4 eV off in HSE06, and up to 1.7 and 1.1 too low. No slab in those tests had a U."}, "notes": ["The slab was started in the crystal's magnetic order, and no other was tried at the face.", "The band edges are the crystal's own, and leave out the face's states in the gap.", "The moments are sizes, for each element's outermost atoms, however deep those lie. Each is within a sphere whose radius is about 0.4 of its atom's shortest bond, so a change in that bond at the face changes the value by that alone.", "The cut leaves half of one plane on each side, and a face that ends in a whole plane can have very different values.", "The cut breaks 24.1 K–F (2.97 Å) and 8.0 Mn–F (2.10 Å) bonds per nm², for the two new faces together.", "With a U, the d or f electrons at a face may have several states, and no other was sought.", "The slab is bare and stoichiometric. A learned potential (PET-OMat) chose its cut and starting positions, from which r²SCAN+U relaxed it, with its middle held. A reconstruction may have been missed.", "The remaining notes are on the crystal's structure and ground state.", "In our tests on five chlorides and bromides, the gap in r²SCAN with a U was up to 1.5 eV too narrow. We have tested no fluoride, whose gap may be several eV too narrow.", "r²SCAN+U can choose the wrong magnetic order, or give one to a crystal that really has none."], "caution": "Some of these results are doubtful; see the notes after them.", "values": {"surface_energy_J_per_m2": 0.58, "ionisation_energy_eV": 6.01, "electron_affinity_eV": 1.94, "ionisation_energy_hse06_eV": 6.74, "electron_affinity_hse06_eV": 1.64, "gap_at_face_eV": 3.76, "filled_surface_states_above_valence_top_eV": 0.18, "empty_surface_states_below_conduction_bottom_eV": 0.12, "tensile_surface_stress_averaged_over_directions_N_per_m": 0.5, "outer_atoms_move_out_from_slab_middle_A": {"F": -0.48}, "moment_within_spheres_of_topmost_atoms_μB": {"Mn": 4.05}, "their_moment_within_spheres_in_the_crystal_μB": {"Mn": 4.23}}, "structure": {"cell": {"a": 4.197}, "sites": [["K", "1a", 0, 0, 0], ["Mn", "1b", 0.5, 0.5, 0.5], ["F", "3c", 0, 0.5, 0.5]], "relaxed_in": "r²SCAN+U (U = 1.7 eV on Mn)", "starting_structure": "a measured one from the Crystallography Open Database", "slab": {"atoms": 60, "thickness_A": 17.8, "surface_cell": {"a": 5.93, "b": 8.39, "gamma": 90.0}}}, "ground_state": {"method": "r²SCAN+U", "program": "dft", "energy_above_hull_meV_per_atom": 0, "magnetic_order": "antiferromagnetic"}, "notes_on_the_results": {"notes": ["The surface stress isn't converged with thickness: a thinner slab gives 0.1 N/m."]}, "run_times": {"this_property": ["The learned potential PET-OMat, first guess at the structure, which DFT may not use (10 atoms): 7 s on 4 vCPUs (AMD EPYC).", "The learned potential PET-OMat, screening and relaxations of candidate slabs, 3 runs (at most 96 atoms): from 82 s (1 face) to 2.8 min (7 faces) on 16 vCPUs (AMD EPYC), summing to 5.7 min.", "r²SCAN+U single point, 12 runs (spin-polarised, cell with vacuum): from 18 s (40 atoms, 6 k-points) to 86 s (90 atoms, 9 k-points) on 16 vCPUs (AMD EPYC), summing to 8.5 min.", "r²SCAN+U single point, 6 runs (spin-polarised): from 9 s (10 atoms, 96 k-points) to 48 s (30 atoms, 16 k-points, cell with vacuum) on 4 vCPUs (AMD EPYC), summing to 2.5 min.", "r²SCAN+U relaxation in a fixed cell, 8 runs (spin-polarised, cell with vacuum): from 15 s (30 atoms, 9 k-points, 4 steps) to 1.7 min (90 atoms, 4 k-points, 7 steps) on 16 vCPUs (AMD EPYC), summing to 6.4 min.", "r²SCAN+U single point with band energies, 4 runs (spin-polarised, cell with vacuum): from 55 s (50 atoms, 16 k-points, bands at 17 k-points) to 4.2 min (90 atoms, 9 k-points, bands at 15 k-points) on 16 vCPUs (AMD EPYC), summing to 9.2 min.", "r²SCAN+U single point with band energies (10 atoms, 4×4×4 k-mesh, bands at 1 k-point, spin-polarised): 6 s on 4 vCPUs (AMD EPYC).", "HSE06 single point (10 atoms, 4×4×4 k-mesh, spin-polarised): 9 s on 16 vCPUs (AMD EPYC).", "HSE06 single point, 4 runs (spin-polarised, cell with vacuum): from 1.7 min (30 atoms, 9 k-points) to 3.2 min (60 atoms, 4 k-points) on 16 vCPUs (AMD EPYC), summing to 10 min.", "Together these used 11 vCPU-hours.", "These runs were for 4 cuts of its faces together."]}}